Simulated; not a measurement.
{"formula": "VTe2", "space_group": "C2/m", "property": "electron–phonon coupling and superconductivity", "method": {"name": "An attempt at harmonic phonons and their coupling to the electrons by linear response in r²SCAN, without spin–orbit coupling, and then at the isotropic Eliashberg equations, with an assumed μ* of 0.13, the conventional value (arXiv:cond-mat/9604124), which we take at the phonons' root mean square energy", "program": "dft", "known_error": "In our tests on 39 superconductors it gave 0.3 to 5.5 times the measured transition temperature, and typically 1.3 times, on 20 its λ was typically 1.5 times the value inferred from experiment, and a few metals that hardly superconduct, or don't, got transitions of up to 12 K."}, "notes": ["The DFT code relaxed the crystal again in r²SCAN, where its volume is 1.4% smaller, its cell's proportions change by 11% and its atoms move by up to 0.14 Å. Linear response gave its harmonic phonons and their coupling to the electrons, on a mesh that stands for a supercell 12 Å wide. The electrons' smearing of 0.4 eV, with which the phonons were calculated, can hide a weak charge-density wave. For the sums over the Fermi surface, the phonons and their coupling were interpolated onto a much denser mesh.", "The second relaxation and the linear response have no dispersion forces.", "The remaining notes are on the crystal's structure and ground state.", "A real form can lie above another if it is made at high pressure or temperature. DFT can also misrank two forms, as r²SCAN puts rutile above anatase, and hcp Co above bcc.", "r²SCAN+rVV10 can give a metal moments that are too large, or that the real one lacks, and can choose the wrong order.", "r²SCAN's large moments on V made several metals' volumes over 5% too large in our tests."], "caution": "Some of these results are doubtful; see the notes after them.", "values": {"electron_phonon_coupling_lambda": null, "superconducting_temperature_K": null}, "structure": {"cell": {"a": 14.315, "b": 3.788, "c": 9.068, "beta": 108.31}, "sites": [["V", "2a", 0, 0, 0], ["V", "4i", 0.3516, 0, 0.6945], ["Te", "4i", 0.0158, 0, 0.3064], ["Te", "4i", 0.2957, 0, 0.3734], ["Te", "4i", 0.3583, 0, 0.9842]], "relaxed_in": "r²SCAN+rVV10", "starting_structure": "a calculated one from the Materials Project"}, "ground_state": {"method": "r²SCAN+rVV10", "program": "dft", "energy_above_hull_meV_per_atom": 93, "magnetic_order": "ferromagnetic", "kind_of_order_is_decided_in_this_method": false}, "notes_on_the_results": {"notes": ["No value is given. The ground state has moments, which a run in PBEsol didn't keep, and this calculation is of the crystal without them.", "The run's numbers follow all the same. They may be far off.", "Coupling: λ = 0.27, with 0.46 states per eV per atom at r²SCAN's Fermi level. The density of states is averaged over much less than 0.1 eV, and a mean over that range differs from it. The phonons that couple have a logarithmic mean of 11.6 meV and a root mean square of 17.2 meV, so λ⟨ω²⟩ = 80 meV². That product goes inversely as the mass of the atoms that move, so it weighs light atoms most, and compares the strength of scattering only between crystals of like masses. The highest phonon is 39.5 meV.", "Phonons under 11.8 meV give half of λ. By wavevector, the 30% of the zone that couples most strongly gives half. The three lowest of the 27 branches give 27%. By the atoms that move, V gives 0.08 and Te gives 0.19.", "Transition: the isotropic Eliashberg equations give none down to 0.1 K with an assumed repulsion of μ* = 0.13, or even 0.10.", "The coupling makes the electrons 1 + λ = 1.27 times as heavy, and with that their heat capacity over the temperature is γ = 4.17 mJ/(mol K²) per formula unit. The bands alone give a plasma energy of E = 1.6 eV and a Fermi speed of v = 0.23 × 10⁶ m/s, in the mean over directions. With no isotropic transition, no gap, penetration depth or coherence length is given.", "With an eighth of the points on the mesh for the Fermi surface, λ comes out within 1%. The full mesh's density of states is within 3% of the converged one. The phonons' own mesh wasn't refined. At q = (0.5, 0.5, 0), q = (0.5, 0.5, −0.5), q = (1, 0, 0) and q = (1, 0, −0.5) in the reciprocal axes of the cell that is given, where a distortion would double the primitive cell, the phonons are merely interpolated, so an instability there could be missed.", "The remaining notes are on the crystal's structure and ground state.", "The crystal lies 93 meV per atom above another structure of this formula, one built by analogy with a form of MnTe₂, in space group Pa-3.", "The magnetic order is undecided, since the lowest states are too close to rank with confidence."]}, "run_times": {"this_property": ["r²SCAN single point (9 atoms, 36 k-points): 7 s on 4 vCPUs (AMD EPYC).", "r²SCAN relaxation, 2 runs (9 atoms): 15 s (180 k-points, 6 steps) and 18 s (432 k-points, 4 steps) on 16 vCPUs (AMD EPYC).", "r²SCAN DFPT electron–phonon coupling with its ground state, Boltzmann resistivity and Eliashberg equations (9 atoms, 270 k-points, 10-point q-mesh, 5,120-point fine k- and q-mesh): 40 min on 60 vCPUs (Intel Xeon).", "Together these used 40 vCPU-hours."]}}